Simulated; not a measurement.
{"formula": "HgUBr3", "space_group": "R-3", "property": "refractive index and optical absorption", "method": {"name": "r²SCAN+rVV10 by independent particles, moved to HSE06's gap, without excitons, local fields, phonons or spin–orbit coupling", "program": "dft", "known_error": "We have no test on magnets, and in our tests on 54 other crystals with direct gaps over 1.2 eV, it missed the refractive index measured below the gap by 3% on average."}, "notes": ["Spin–orbit coupling, which is left out, splits a partly filled f shell, and may change the gap and this spectrum markedly.", "The onsets share the error of HSE06's gap. We have no test on such magnets, and in our tests on four magnetic dioxides of actinides HSE06 missed the measured gap by 0.3 eV on average.", "Coordinates of k are in the reciprocal axes of the conventional cell.", "The remaining notes are on the crystal's structure and ground state.", "A partly filled 5f shell has several states in r²SCAN, and a calculation can end in one that is up to 0.1 eV per atom above the lowest, with another gap and another ranking of the magnetic orders.", "The ground state's moments on uranium are the spins alone, without the orbital moments that spin–orbit coupling brings. The real moments on uranium, and their order, may be quite different, or they may vanish.", "r²SCAN puts the filled 5f levels of uranium too high and the empty ones too low, so the real gap may be much wider than r²SCAN's, as it was by 1.5 to 2 eV in our tests of three dioxides.", "With spin–orbit coupling a gap in r²SCAN+rVV10 is usually too narrow, so it needn't be nearer the real one than the gap without.", "r²SCAN+rVV10 can choose the wrong magnetic order, or give one to a crystal that really has none."], "caution": "The crystal's structure or ground state is in some doubt; see the notes after the results.", "structure": {"cell": {"a": 7.502, "c": 22.483}, "sites": [["Hg", "6c", 0, 0, 0.1668], ["U", "6c", 0, 0, 0.3108], ["Br", "18f", 0.0492, 0.3617, 0.0647]], "relaxed_in": "r²SCAN+rVV10", "starting_structure": "a calculated one from the Alexandria database"}, "values": {"refractive_index_at_long_wavelengths": 2.01, "electronic_permittivity": 4.04, "refractive_index_at_589_nm": 2.13, "refractive_index_at_589_nm_by_polarisation": {"across c": 2.1, "along c": 2.18}, "birefringence_at_long_wavelengths": 0.067, "birefringence_at_589_nm": 0.076, "abbe_number": null, "onset_of_direct_absorption_at_1_per_μm_eV": 2.56, "onset_above_band_gap_eV": 0.02, "onset_of_direct_absorption_at_10_per_μm_eV": 2.69, "direct_absorption_at_589_nm_per_μm": 0, "efficiency_of_an_ideal_solar_cell_0.5_μm_thick_by_direct_absorption_percent": 11.3}, "ground_state": {"method": "r²SCAN+rVV10", "program": "dft", "energy_above_hull_meV_per_atom": 147, "magnetic_order": "ferromagnetic", "kind_of_order_is_decided_in_this_method": false}, "notes_on_the_results": {"notes": ["Every transition is moved up by 1.28 eV, which makes the least direct gap 2.56 eV, as in HSE06. The band gap in HSE06 is 2.53 eV, and without phonons nothing is absorbed between the two.", "The transition across r²SCAN+rVV10's least direct gap, at a point near k = (0.48, −0.19, 1.17), is weak: its Kane energy 2|p|²/m is 0.04 eV, as a mean over polarisations (0.06 across c and 0.01 along c). That is summed over the 2 transitions within about 0.03 eV of the lowest. The first transition at that point whose mean Kane energy is 1 eV or more lies 2.66 eV higher.", "Up to 10 eV, the mean ε₂, smoothed by 0.1 eV, has 5 peaks, of which the lowest in energy and the most prominent are 1.3 at 2.7 eV, 1.1 at 3.1 eV, 5.1 at 6.7 eV and 4.9 at 7.3 eV.", "The mean index rises by 0.3407 from 656 to 486 nm, for an Abbe number of 3.3, which doesn't count, since the crystal absorbs at or near those wavelengths.", "Sunlight (AM1.5G) offers 5.8 mA/cm² above the band gap of 2.53 eV, of which a film 500 nm thick on a mirror, with no reflection at its front, absorbs 5.5. With only the radiative loss of a perfect absorber with that gap, a film's efficiency would be 11.3%.", "In a magnet one shift for all transitions is crude, and those within an ion's own shell, which colour many such crystals, are missing. Local fields would lower the index and the absorption most for light polarised perpendicular to its layers. In our tests on four layered semiconductors, that index less the one within the layers was 0.2 to 0.6 too high, so a large birefringence may be half the real one, and a small one many times too small or of the wrong sign. With uranium, spin–orbit coupling could lower the edge by anything from almost nothing to about 1.2 eV, and no value from this spectrum is corrected for that. If p, d or f levels of Hg and uranium form a band edge, spin–orbit coupling mixes them, which can brighten a weak or forbidden transition, though not one that parity forbids. r²SCAN+rVV10 misplaces the f levels of uranium, so the transitions from or to them are unreliable.", "The remaining notes are on the crystal's structure and ground state.", "The crystal's relaxation moved far from the starting structure.", "The magnetic order is undecided, since the lowest states are too close to rank with confidence."]}, "run_times": {"this_property": ["HSE06 single point with band energies, 2 runs (10 atoms, 25 k-points, bands at 6 k-points, spin-polarised): 2.9 to 4.9 min each on 16 vCPUs.", "PBEsol+U single point, 2 runs (10 atoms, 2×2×2 k-mesh, spin-polarised): 23 s to 1.8 min each on 4 vCPUs (Intel Xeon).", "PBEsol+U search for the lowest filling of the orbitals (10 atoms, 2×2×2 k-mesh, spin-polarised, light settings): 59 s on 4 vCPUs (Intel Xeon).", "r²SCAN+rVV10 single point with independent-particle optics, 2 runs (10 atoms, 128 k-points, spin-polarised): 1.8 min (1 k-point for the optics, 42 empty bands) and 5.4 min (87 empty bands, k·p interpolation between the k-points) on 16 vCPUs (Intel Xeon).", "Together these used 4.2 vCPU-hours."]}}